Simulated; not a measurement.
{"formula": "Cu2GeO3", "space_group": "Cc", "property": "lattice thermal conductivity", "of": {"temperature_K": 600}, "method": {"name": "the phonons' Boltzmann equation with three-phonon, four-phonon and isotope scattering, and wave-like tunnelling between branches, on forces from r²SCAN", "program": "The DFT code, phono3py 4.13 and FourPhonon 1.3, with our own scripts for the force constants", "known_error": "In our tests near 300 K, some in PBEsol, crystals that were too anharmonic for this method or had imaginary modes came out at 0.3 to 4 times the measured value."}, "notes": ["The crystal is taken as perfectly ordered, and any mixing of its elements on one kind of site, as in a solid solution, would usually lower the conductivity, and greatly if their masses differ widely.", "An element's sites are numbered in the order in which the structure lists them.", "Wavevectors q are in the reciprocal axes of the conventional cell. After ≡ comes the shortest equivalent one.", "The remaining notes are on the crystal's structure and ground state.", "r²SCAN binds monovalent Cu in oxides too weakly against divalent Cu and the metal, by about 0.1 eV for each Cu atom in our test against measurement. So it makes Cu₂O unstable against CuO and Cu, though the real one is stable.", "r²SCAN puts Cu's and Ag's filled d levels too high, so such a compound's gap is typically 0.8 to 1.5 eV too narrow, and can close."], "caution": "Some of these results are doubtful; see the notes after them.", "values": {"conductivity_W_per_m_K": null}, "structure": {"cell": {"a": 5.486, "b": 10.647, "c": 5.364, "beta": 107.81}, "sites": [["Cu", "4a", 0, 0.1282, 0], ["Cu", "4a", 0.1721, 0.197, 0.6086], ["Ge", "4a", 0.556, 0.0827, 0.4561], ["O", "4a", 0.1832, 0.4618, 0.2957], ["O", "4a", 0.2072, 0.2769, 0.9268], ["O", "4a", 0.2228, 0.0807, 0.3657]], "relaxed_in": "r²SCAN", "starting_structure": "a calculated one from the Open Quantum Materials Database"}, "ground_state": {"method": "r²SCAN", "program": "dft", "energy_above_hull_meV_per_atom": 182, "magnetic_order": "none"}, "notes_on_the_results": {"notes": ["The conductivity isn't settled, since at 600 K the calculated widths of its phonons are on average 19.4% of their frequencies, counting none as over 100%, and we trust this perturbation theory only up to 8%. Without four-phonon scattering, whose calculated rates are unsure once they are so high, the mean width would be 11.0%. The fitted force constants give no imaginary phonon.", "The solution itself came to 0.70 W/(m K), as a mean over directions. That and the figures below may be far off, and count as no values. In our tests, crystals that were too anharmonic mostly came out at 0.4 to 0.9 times their measured conductivities, but CuI at 4 times. The force constants were fitted to the forces in 142 randomly displaced supercells, with Born charges found by perturbation theory with r²SCAN.", "By direction, the solution came to 0.57 W/(m K) along a, 0.70 along b and 0.88 along c, and its principal values are 0.53, 0.70 and 0.88. The lowest lies 3° from the normal to b and c.", "The heat capacity is 3.11 MJ/(m³ K). In displacements as large as classical thermal motion's, the cubic forces are 30% of the harmonic ones. The strongest bonds set that figure, which says little of a loosely held atom. Over all the modes, most of which carry little heat, the phonons' widths are on average 19.4% of their frequencies, and would be 11.0% without four-phonon scattering. Four-phonon collisions make 38% of the scattering of those that carry the heat.", "Half of the heat is carried by phonons below 39 cm⁻¹, and nine tenths below 266, in a spectrum that reaches 787 and whose widest gap runs from 554 to 696. Half is carried by free paths of over 1.9 nm, in modes that hold 0.65% of the heat capacity. Half is carried by phonons that are faster than 1.8 km/s, and half by those that live longer than 0.89 ps. These medians follow whichever modes still carry the heat, so more scattering can raise them.", "By frequency, in steps of 100 cm⁻¹ from zero, the shares of the heat are 70, 14, 7, 1, 1 and 2%, with 4% above 600. By branch, counted from the lowest at each wavevector, the first 6 carry 20, 27, 16, 1, 1 and 1%, and the other 30 together 33%.", "These are the 8 modes with the largest shares of the heat on this mesh of 810 wavevectors, each with its number of equivalent wavevectors, its frequency, speed and lifetime, and their joint share: branch 3 at q = (0, 1/5, 0), ×2, 26 cm⁻¹, 4.0 km/s, 5.8 ps, 5.0%; branch 2 at q = (1/9, 0, 0), ×2, 14 cm⁻¹, 2.1 km/s, 12 ps, 3.2%; branch 2 at q = (0, 1/5, 0), ×2, 18 cm⁻¹, 2.8 km/s, 7.6 ps, 3.2%; branch 2 at q = (1/9, 1/5, 0), ×4, 23 cm⁻¹, 2.3 km/s, 4.8 ps, 2.6%; branch 1 at q = (0, 0, 1/9), ×2, 17 cm⁻¹, 2.6 km/s, 4.5 ps, 1.8%; branch 3 at q = (0, 1/5, 1/9), ×4, 47 cm⁻¹, 4.1 km/s, 1.1 ps, 1.8%; branch 1 at q = (0, 1/5, 1/9), ×4, 18 cm⁻¹, 1.9 km/s, 4.8 ps, 1.8%; branch 3 at q = (1/9, 0, −1/9), ×2, 38 cm⁻¹, 4.4 km/s, 1.4 ps, 1.7%. The modes nearest Γ also stand for the longer waves that the mesh misses, so their shares, and those of the lowest frequencies, depend on the mesh. The four-phonon rates are sampled at random, so the lifetime and share of a mode that is scattered mostly that way can be far off.", "It would be 21% higher without four-phonon scattering, the same with one isotope of each element, and the same by relaxation times. Tunnelling between modes gives 70% of it, or 0.50 W/(m K), which is left out of the shares of the heat above. Our own correction for the longest sound waves, which phono3py's mesh samples poorly, gives 4% of the conductivity. In grains of 100 nm, whose walls scatter every phonon, it is 0.69 W/(m K), or 99% as much. That includes 0.50 W/(m K) of tunnelling, which was calculated again with the walls' scattering added to the modes' widths. Of the heat in those grains, tunnelling aside, half is carried below 42 cm⁻¹ and nine tenths below 273, and the lowest three branches carry 61%. With tunnelling, the conductivity within such a grain is 0.56 W/(m K) along a, 0.69 along b and 0.87 along c. Tunnelling isn't calculated again for the mean values without four-phonon scattering and with one isotope of each element, but is held at 0.50 W/(m K).", "By the fitted force constants, the lowest optical mode at Γ is 62 cm⁻¹, with 97% of its kinetic energy on Cu (72% on Cu1 and 25% on Cu2); and the lowest mode of the waves that double the cell, at q = (1, 0, 1/2) ≡ (0, 1, 1/2), is 41 cm⁻¹, with 65% of its kinetic energy on Cu (48% on Cu1 and 16% on Cu2), 19% on Ge and 16% on O. A mode can be low because its atoms are heavy, so these shares needn't show which atom is held most loosely.", "At 600 K its phonons are strongly damped. Heat then also shifts their frequencies, which is left out, and can change the value by a third or more.", "A separate calculation of its harmonic spectrum, by frozen waves, found no imaginary mode at its own wavevectors.", "The remaining notes are on the crystal's structure and ground state.", "The crystal's relaxation moved far from the starting structure.", "Another structure of this formula, one built by analogy in space group P2_12_12_1, lies 12 meV per atom below the crystal."]}, "run_times": {"this_property": ["Drawing of randomly displaced supercells: 2 s on 4 vCPUs (Intel Xeon).", "r²SCAN single point, 76 runs: from 32 s (36 atoms, 32 k-points) to 5.8 min (60 atoms, 36 k-points) on 4 vCPUs, summing to 1.8 h.", "r²SCAN single point, 5 runs: from 3 s (48 atoms, 36 k-points) to 4 s (60 atoms, 60 k-points) on one H100 GPU, summing to 18 s.", "r²SCAN single point, 65 runs: from 14 s (36 atoms, 32 k-points) to 89 s (36 atoms, 96 k-points) on 16 vCPUs, summing to 35 min.", "r²SCAN DFPT permittivity and Born charges with their ground state (12 atoms, 270 k-points, further k-points of its own for the field's response): 2.0 min on 16 vCPUs (AMD EPYC).", "phono3py and FourPhonon, phonon Boltzmann transport with three-phonon scattering and randomly sampled four-phonon processes, after a fit of force constants to given forces (12 atoms, 810 three-phonon q-points): 11 min on 16 vCPUs (AMD EPYC).", "Together these used 20 vCPU-hours and 18 s of an H100."]}}